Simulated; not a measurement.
{"formula": "Pb5MnS6", "space_group": "C2/m", "property": "magnetic ground state among collinear orders", "method": {"name": "r²SCAN+rVV10", "program": "dft", "known_error": "On insulators without a U in our tests, it told rightly whether a magnet has a net moment or is an antiferromagnet in 124 of 135, missed measured ordered moments by 0.4 μB on average, and gave an order to 9 of 22 that really have none. Its competing phases and elements may have used any of our builds. Put on one zero, their energies agreed within 0.13 meV per atom in nine of ten, but about one magnetic run in fifty ended in another state."}, "notes": ["The moments are spins alone, and a site's is that within a sphere whose radius is about 0.4 of its atom's shortest bond.", "The values with spin–orbit coupling rest on a further run, with no atom moved and the spins started along c. All the others leave it out.", "Without spin–orbit coupling, the gap in r²SCAN+rVV10 of a compound of Pb, Bi or Po can be far wider than the real one, as it is in PbTe and Bi₂Te₃.", "With spin–orbit coupling a gap in r²SCAN+rVV10 is usually too narrow, so it needn't be nearer the real one than the gap without."], "caution": "Some of these results are doubtful; see the notes after them.", "structure": {"cell": {"a": 7.169, "b": 12.27, "c": 7.14, "beta": 109.36}, "sites": [["Pb", "2a", 0, 0, 0], ["Pb", "4g", 0, 0.3345, 0], ["Pb", "4h", 0, 0.1689, 0.5], ["Mn", "2d", 0, 0.5, 0.5], ["S", "4i", 0.2722, 0, 0.7482], ["S", "8j", 0.2253, 0.3491, 0.7259]], "relaxed_in": "r²SCAN+rVV10", "starting_structure": "a calculated one from the Alexandria database"}, "values": {"magnetic_order": "antiferromagnetic", "kind_of_order_is_decided_in_this_method": true, "net_moment_μB_per_formula_unit": 0.0, "site_moments_μB": {"Mn": [4.41, -4.41]}, "with_spin_orbit": {"sizes_of_spin_moments_μB": {"Mn": 4.4}}, "without_it_on_the_same_k_points": {"sizes_of_spin_moments_μB": {"Mn": 4.41}}, "list_of_orders": [{"order": "the ground state's order (spins opposed in none of the Mn–Mn pairs at 7.11 Å, all at 7.14 Å and none at 7.17 Å)", "energy_meV_per_magnetic_atom": -5.9}, {"order": "spins opposed in all of the Mn–Mn pairs at 7.11 Å, all at 7.14 Å and none at 7.17 Å", "energy_meV_per_magnetic_atom": -4.4}, {"order": "spins opposed in half of the Mn–Mn pairs at 7.11 Å, none at 7.14 Å and all at 7.17 Å", "energy_meV_per_magnetic_atom": -4.1}, {"order": "spins opposed in all of the Mn–Mn pairs at 7.11 Å, none at 7.14 Å and none at 7.17 Å", "energy_meV_per_magnetic_atom": -2.4}, {"order": "parallel spins", "energy_meV_per_magnetic_atom": 0}]}, "ground_state": {"method": "r²SCAN+rVV10", "program": "dft", "energy_above_hull_meV_per_atom": 35}, "notes_on_the_results": {"notes": ["By their coarse meshes of k-points, the list's energies can be several meV off.", "Spins are parallel out to 7.11 Å, and opposed in all of the Mn–Mn pairs at 7.14 Å and in none at 7.17 Å. The spins form alternating (001) layers, 6.7 Å apart. With its spins parallel, the net moment is 5.00 μB per formula unit, which counts the spin outside the spheres too.", "This is the lowest state found from six collinear starts. The list's distances and energies, per Mn, are from rougher runs with fewer k-points, on the structure relaxed from parallel spins. With the full k-points, and relaxed only where that promised a gain, this state lies 5.1 meV per Mn below parallel spins. Relaxing this order promised next to no gain, so its structure is the one to which the parallel start relaxed. The list leaves out further states, from −2.0 up."]}}